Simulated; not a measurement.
{"formula": "BaAg6In12", "space_group": "R-3m", "property": "plasma frequency and Fermi velocity", "method": {"name": "r²SCAN", "program": "The DFT code and BoltzTraP2 26.3.1", "known_error": "In our tests on 28 metals, its plasma frequencies missed the measured ones by 13% in the median and were mostly too high, most of all in the magnets Fe and FeSn, at 1.7 and 2.6 times the measured."}, "notes": ["BoltzTraP2 interpolated the bands from 8119 irreducible k-points. The sums over the Fermi surface are at 300 K, without spin–orbit coupling. The plasma frequency is Drude's, unscreened. All electrons are taken to have one mean free path λ, which isn't calculated. Correlations that make electrons heavier are left out."], "structure": {"cell": {"a": 12.868, "c": 9.789}, "sites": [["Ba", "3a", 0, 0, 0], ["Ag", "18h", 0.1448, 0.8552, 0.575], ["In", "18g", 0.3857, 0, 0.5], ["In", "18h", 0.0839, 0.9161, 0.3201]], "relaxed_in": "r²SCAN", "starting_structure": "a calculated one from the Alexandria database"}, "values": {"plasma_frequency_eV": 4.88, "rms_fermi_velocity_1e5_m_per_s": 7.65, "resistivity_times_mean_free_path_1e-16_ohm_m2": 16.8, "lowest_plasma_frequency_eV": 4.11, "highest_plasma_frequency_eV": 5.22, "resistivity_times_mean_free_path_along_best_axis_1e-16_ohm_m2": 15.0, "resistivity_times_mean_free_path_along_worst_axis_1e-16_ohm_m2": 22.4}, "ground_state": {"method": "r²SCAN", "program": "dft", "energy_above_hull_meV_per_atom": 90, "magnetic_order": "none"}, "notes_on_the_results": {"notes": ["The plasma frequency is 5.22 eV in the ab plane and 4.11 along c, with a root mean square of 4.88. On their own k-mesh, these sums have 0.38 states per eV and atom at the Fermi level.", "The resistivity times λ is 15.0 × 10⁻¹⁶ Ω m² in the ab plane and 22.4 along c, with a harmonic mean of 16.8."]}, "run_times": {"this_property": ["r²SCAN single point with band energies, 20 runs (19 atoms, 100 k-points): from 20 s (bands at 29 k-points) to 5.9 min (bands at 1,160 k-points) on 16 vCPUs, summing to 52 min.", "BoltzTraP2, band interpolation and Boltzmann transport, 6 runs (19 atoms, 8 bands): from 4 s (29 irreducible k-points) to 48 s (2,475 irreducible k-points) on 4 vCPUs (AMD EPYC), summing to 81 s.", "BoltzTraP2, band interpolation and Boltzmann transport (19 atoms, 8 bands, 8,119 irreducible k-points): 5.5 min on 32 vCPUs (AMD EPYC).", "Together these used 17 vCPU-hours."]}}